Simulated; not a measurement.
{"step": "Al(CH3)3Cl* + Rh(CO)2* → Al(CH3)2Cl* + Rh(CH3)(CO)2*", "face": "Rh(100)", "about": "Part of a network of reactions for the thermal atomic layer deposition of Rh on itself. The slab was cut from the crystal at rev-vdW-DF2's lattice (a = 3.811 Å), and is 7.6 Å thick, with its lowest 60% of atoms held. In rev-vdW-DF2 its surface energy is 14% above that of the lowest face that was tried, (111). In rev-vdW-DF2's tests of this slab with Cl, CO and an adatom, a finer k-mesh than the energies' moved an energy of adsorption by up to 0.01 eV (0.6%), a wider cell (where the site was the same) by 0.007 eV (0.4%), and more held layers by 0.02 eV (1.1%), where the percentages are of those energies' mean size.", "method": "Plane-wave PAW DFT in our DFT code. rev-vdW-DF2 made the structures and vibrations, from starts that learned potentials proposed, and r²SCAN+rVV10, optB88-vdW and RPBE are single points on those structures. optB88-vdW is close kin to rev-vdW-DF2, so their agreement shows little, and RPBE has no dispersion, so it binds large fragments too weakly. A star marks what is adsorbed. Each fragment is alone in its cell on a clean face, where a film that grows is crowded and rough. Energies are electronic, with no zero-point energy unless they say so. The slab is Rh125, with its lowest 75 atoms held, in a cell of 1.82 nm² by 27.5 Å, with a dipole correction. Its k-mesh is 2×2 shifted for structures and 3×3 shifted for energies, which are extrapolated from a Gaussian smearing of 0.2 eV. Each energy had a search for lower electronic states. rev-vdW-DF2's also tested for a magnet, and the other methods have spin only where it found one. Wavenumbers are with the slab held still, so by the reduced mass the stretch of a bond to one of its atoms is too low, by up to about half where that atom is much the lighter. Reactants and products are each at their lowest found, and apart, from runs that aren't among those timed here. For a metal complex that any cycle doses, a whole silane, H2, O2, O3 and N2O, that is only among the forms in which it lands from the gas. Atoms count as bonded within 1.22 times the sum of their covalent radii plus 0.1 Å, and hollows of different stacking aren't told apart.", "search": "The learned potential PET-MAD began 36 scans and 80 guesses with the bonds half made, and refined the lowest, which it also tried at 24 other places. Another learned potential climbed from 32 copies of the lowest tops. DFT tried 1 of the lowest paths, and a lower one may exist. Moves between sites and conformers are taken to be faster than the step. One calculator jumped between all these structures, which is the likely cause of any warning on its trajectory's energy.", "known_errors": ["Against 15 barriers of small molecules on Ru, Rh, Ir and NiAl, derived from measurements (three are those of functionals that match molecular beams, one of them RPBE), the mean absolute error was 0.41 eV (46% of the mean size) in rev-vdW-DF2, 0.50 (55%) in r²SCAN+rVV10, 0.35 (39%) in optB88-vdW and 0.16 (18%) in RPBE. On average rev-vdW-DF2 put the 7 from the gas 0.56 eV (77%) too low, the 5 splittings on the surface 0.29 eV (31%) too low and the 3 recombinations 0.28 eV (22%) too high. In rev-vdW-DF2, 29 differences between them of over 0.2 eV (0.87 on average) were 58% off, and 86% had the right sign. So rev-vdW-DF2 missed our pass mark (0.2 eV and 25%, with differences under 50% off and 85% right in sign). RPBE met it. Trends between faces are barely tested. No measured case had a halogen, a precursor or a large ligand, or was on Mo or a silicide.", "In all 26 whole reactions that were checked against tabulated enthalpies (of metal halides, carbonyls and RuO₄), all four methods put the way from the gaseous precursor to the film too far uphill, by a mean 1.6 to 1.9 eV a molecule (47% to 57% of the mean size). Their spread doesn't show this error, and how it's shared among the steps is unknown.", "A random 162 steps were searched again on PET-MAD alone, about three times as hard and from another seed. In rev-vdW-DF2 its top was over 0.1 eV lower (about 14% of a typical barrier) in 24, and that much higher in 11. Only 10 of the lower ones were converged saddles that lead to the products, and those were at most 0.5 eV lower.", "As a test of the program alone, VASP made r²SCAN+rVV10 single points on the same structures for 1099 steps of smaller fragments without spin. Its barriers differed from our DFT code's by a mean 0.004 eV (0.6% of their mean size), and by at most 0.03."], "outcome": "On the lowest proposed path DFT couldn't converge this step's saddle, so the barrier is only an estimate, which may be too high or too low. The top is no stationary point: DFT relaxed it with its reacting coordinates held where PET-MAD's path was highest, and with springs on any other bond within the adsorbate that was about to part. ", "reaction_energy_eV": {"rev-vdW-DF2": -1.23, "r²SCAN+rVV10": -1.48, "optB88-vdW": -1.01, "RPBE": -0.57, "range": "0.91 eV, 85% of their mean size (0.47 eV without RPBE)", "signs": "agree"}, "in_rev-vdW-DF2": {"apart": {"Al(CH3)3Cl*": "C to 1 Rh; Cl to 1 Rh", "Rh(CO)2*": "Rh to 4 Rh; C to 1 Rh (×2)", "Al(CH3)2Cl*": "Al to 4 Rh; C to 1 Rh (×2); Cl to 1 Rh", "Rh(CH3)(CO)2*": "Rh to 4 Rh; C to 1 Rh (×3)"}, "at_the_top": {"bonds_to_the_slab_Å": {"Cl14–Rh(s)": [2.5, 2.51, 2.62, 2.63], "Rh15–Rh(s)": [2.54, 2.7, 2.71, 2.87], "C16–Rh(s)": [2.08, 2.08], "C18–Rh(s)": [1.93]}, "own_bonds_Å": {"Al1–C2": 2.36, "Al1–H4": 1.99, "Al1–C6": 1.96, "Al1–C10": 1.96, "Al1–Cl14": 2.68, "C2–Rh15": 2.11, "Rh15–C16": 2.05, "C16–O17": 1.2, "Rh15–C18": 2.06, "C18–O19": 1.18}, "bader_charge_e": -0.54, "bader_charges_e": {"Al1": 2.17, "C2": -0.43, "C6": -0.74, "C10": -0.72, "Cl14": -0.53, "Rh15": 0.31, "C16": 0.69, "O17": -1.08, "C18": 0.79, "O19": -1.08}, "work_function_eV": {"clean": 5.37, "with_it": 5.08}, "d_band_centre_of_the_bonded_atoms_when_clean_eV": -1.69, "largest_move_of_a_slab_atom_Å": 0.17}}, "notes": ["Whatever has over nine atoms other than H is in a wider cell than the rest. Each energy is taken against its own cell's clean slab.", "Past the top further bonds part, to give Rh(CH3)(CO)2* + Al(CH3)* + CH3* + Cl*, so the path doesn't end at the equation's products, and any backward rate follows only from detailed balance."], "notes_on_the_results": {"doubts": ["The minimum just before the top, with the reactants side by side, lies 0.14 eV below them apart, so the barrier from there is that much higher."]}, "run_times": ["a search for a fragment's poses with the learned potential PET-MAD (139 atoms): 1,723 s on 16 vCPUs (AMD EPYC).", "a search for a step's saddles with the learned potential PET-MAD (144 atoms): 8,572 s on 16 vCPUs (AMD EPYC).", "rev-vdW-DF2 search for a saddle and its ends in our DFT code, with the learned potential PET-MAD choosing the steps (144 atoms): 23,835 s on 16 vCPUs (Intel Xeon).", "rev-vdW-DF2 relaxation of a slab in our DFT code (125 atoms): 209 s on 16 vCPUs (Intel Xeon).", "a run of our DFT code that needed more memory, 2 runs (125 to 144 atoms): 247 to 1,071 s each on 16 vCPUs (AMD EPYC, Intel Xeon).", "rev-vdW-DF2 single point on a slab in our DFT code, with a search for lower electronic states, 2 runs (125 to 144 atoms): 504 to 957 s each on 32 vCPUs (AMD EPYC, Intel Xeon).", "r²SCAN+rVV10 single point on a slab in our DFT code, with a search for lower electronic states, 2 runs (125 to 144 atoms): 551 to 762 s each on 16 vCPUs (Intel Xeon).", "optB88-vdW single point on a slab in our DFT code, with a search for lower electronic states, 2 runs (125 to 144 atoms): 224 to 322 s each on 16 vCPUs (AMD EPYC, Intel Xeon).", "RPBE single point on a slab in our DFT code, with a search for lower electronic states, 2 runs (125 to 144 atoms): 101 to 219 s each on 16 vCPUs (AMD EPYC).", "rev-vdW-DF2 single point on a slab in our DFT code, with a search for lower electronic states (125 atoms): 273 s on 16 vCPUs (Intel Xeon).", "searches for saddles and their ends with a learned potential, and not DFT (144 atoms): 46 s on one shared H100.", "rev-vdW-DF2 force constants of an adsorbate by finite differences in our DFT code, 4 runs (144 atoms): 1,459 to 2,579 s each on 16 vCPUs (AMD EPYC, Intel Xeon)."]}